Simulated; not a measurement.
{"formula": "Mg4ZnIn4", "space_group": "I4/mmm", "property": "optical response and colour of a metal", "method": {"name": "r²SCAN", "program": "dft", "known_error": "In our tests on 21 metals, its reflectance near 633 nm missed the measured one by 4 percentage points in the median, but by 19 to 28 in copper, TiN and AuAl₂, and in an earlier test by 38 in VN."}, "notes": ["The spectrum is that of independent particles, without local fields or spin–orbit coupling. The free electrons' damping isn't calculated, but taken as 0.1 eV. The transitions between bands are smeared by 0.1 eV, and their lifetimes, which would smooth peaks and dips, are left out.", "A reflectance is a flat surface's at normal incidence, and the colour is that of its mirror reflection in daylight. They and ε are means over polarisations. The film is free-standing and has that mean ε, and the sunlight is AM1.5G. The sphere is far smaller than the wavelength, and a value for a range is a mean over photon energy.", "The lowest plasmon is taken as the first energy at which ε₁ rises through zero with an ε₂ under 2, or under 5 if that zero is sharp. The strongest peak of energy loss can lie far higher. Over 8 eV ε₁ often grazes zero, so the plasmon can be many eV wide, and another zero could have counted. Its energy hasn't been tested against measurement."], "structure": {"cell": {"a": 9.513, "c": 4.399}, "sites": [["Mg", "8h", 0.3385, 0.3385, 0], ["Zn", "2a", 0, 0, 0], ["In", "8i", 0.3215, 0, 0]], "relaxed_in": "r²SCAN", "starting_structure": "a calculated one from the Alexandria database"}, "values": {"unscreened_plasma_energy_of_free_electrons_eV": 7.7, "least_unscreened_plasma_energy_over_polarisations_eV": 7.5, "polarisation_of_plasmon_and_onset": "none, as they are those of the mean ε", "lowest_plasmon_eV": 11.4, "interband_onset_eV": null, "reflectance_percent": {"450 nm": 88, "550 nm": 88, "633 nm": 86, "650 nm": 86}, "permittivity_at_633_nm": {"ε1": -39, "ε2": 21}, "interband_ε2": {"0.5 eV": 163, "0.75 eV": 112, "1 eV": 60, "1.25 eV": 45, "1.5 eV": 34, "2 eV": 19, "3 eV": 4.7, "5 eV": 0.92}, "plasmonic_quality_−ε1/ε2_at_633_nm": 1.8, "colour_CIELAB": {"L*": 95, "a*": 0, "b*": -1, "C*": 1}, "sunlight_absorbed_by_an_opaque_piece_percent": 13, "daylight_through_a_10_nm_film_percent": 14, "width_of_hyperbolic_range_eV": 0.0, "absorption_of_a_small_sphere_in_water_um2_per_um3": {"400 to 700 nm": 4.3, "700 to 1350 nm": 1.4}, "mean_interband_ε2_from_800_to_2500_nm": 78}, "ground_state": {"method": "r²SCAN", "program": "dft", "energy_above_hull_meV_per_atom": 71, "magnetic_order": "none"}, "notes_on_the_results": {"notes": ["The free electrons' plasma energy is 7.70 eV (7.5 across c and 8.1 along c). With the transitions between bands, the lowest plasmon lies at 11.40 eV, where the mean ε₁ rises through zero and ε₂, with the free electrons' part, is 0.15.", "The mean ε₂ of the transitions between bands is already over 1 at 0.3 eV, the lowest energy that is looked at, so no onset is given. A clear window, in which it stays under 1 just above the plasmon, is looked for only where the plasmon lies under 5 eV.", "At 633 nm, depending on the polarisation, it reflects 88% across c and 84% along c, a contrast of 4 points.", "The absorption of a small sphere of it in water has no strong, clear peak between 0.5 and 5 eV, but rises to 101 μm² per μm³ by 5 eV. The sphere's plasmon needs ε₁ near −3.5 and a small ε₂."]}, "run_times": {"this_property": ["r²SCAN single point with independent-particle optics (9 atoms, 320 k-points, 80-point k-mesh for the optics, 111 bands, k·p interpolation between the k-points): 84 s on 4 vCPUs (AMD EPYC)."]}}